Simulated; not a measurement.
{"formula": "ZnTa2O6", "space_group": "Imm2", "property": "Seebeck coefficient against doping and temperature", "of": {"carriers": "electrons"}, "method": {"name": "Boltzmann equation at a constant relaxation time, on r²SCAN's bands with spin–orbit coupling", "program": "The DFT code and BoltzTraP2 26.3.1", "known_error": "In our only tests with gaps over 1 eV in r²SCAN, on three oxides and TiCoSb, whose gaps reach 2.2 eV, it fell short of all 14 measured coefficients, typically by a third."}, "notes": ["BoltzTraP2 interpolated the bands from 263 k-points that symmetry leaves distinct, and misses further points near the edges by about 1 meV.", "Each mass is that of one parabolic band with as many electrons and the same conductivity or Seebeck coefficient.", "The values without an axis are for grains of all orientations side by side.", "While one sign of carrier conducts, the coefficient depends on how the relaxation time changes with energy, and not on its length. The second set of values has scattering in proportion to the density of states, which in doped crystals missed measurements by more, nearly always falling short, and sometimes had the wrong sign.", "The highest power factor is sought among the dopings of 10¹⁷ to 10²¹ per cm³ that give the coefficient the carriers' own sign, and leave the Fermi level within 0.5 eV of the gap.", "Doping only moves the Fermi level in the static crystal's bands, which is crude at 10²¹ per cm³. Phonon drag and polarons are left out, and whether the crystal can be so doped or so heated isn't calculated.", "The remaining notes are on the crystal's structure and ground state.", "In a wide-gap oxide of Ti, V, Nb, Ta, Mo or W, the gap in r²SCAN is typically 0 to 15% below the measured edge of absorption, by our tests."], "structure": {"cell": {"a": 5.625, "b": 7.483, "c": 5.152}, "sites": [["Zn", "2a", 0, 0, 0], ["Ta", "4d", 0, 0.2562, 0.468], ["O", "2a", 0, 0, 0.6196], ["O", "2b", 0, 0.5, 0.352], ["O", "8e", 0.2277, 0.1842, 0.1815]], "relaxed_in": "r²SCAN", "starting_structure": "a calculated one from the Alexandria database"}, "values": {"net_doping_per_cm3": [1e+18, 1e+19, 1e+20, 1e+21], "seebeck_coefficient_microvolt_per_K": {"300 K": [-572, -380, -220, -72], "600 K": [-696, -498, -304, -121], "900 K": [-742, -544, -347, -156]}, "seebeck_coefficient_with_scattering_by_density_of_states_microvolt_per_K": {"300 K": [-442, -249, -96, -61], "600 K": [-592, -396, -216, -93], "900 K": [-670, -472, -281, -116]}, "seebeck_coefficient_by_axis_microvolt_per_K": {"a": {"300 K": [-576, -384, -222, -71], "600 K": [-698, -500, -305, -121], "900 K": [-745, -547, -350, -159]}, "b": {"300 K": [-574, -381, -220, -72], "600 K": [-697, -499, -305, -121], "900 K": [-742, -543, -346, -154]}, "c": {"300 K": [-564, -372, -217, -71], "600 K": [-694, -496, -303, -120], "900 K": [-741, -543, -346, -155]}}, "conductivity_over_relaxation_time_1e18_per_ohm_m_s": {"300 K": [0.029, 0.29, 2.9, 29], "600 K": [0.029, 0.29, 2.9, 28], "900 K": [0.027, 0.27, 2.7, 25]}, "conductivity_over_relaxation_time_by_axis_1e18_per_ohm_m_s": {"a": {"300 K": [0.024, 0.24, 2.5, 25], "600 K": [0.025, 0.25, 2.5, 24], "900 K": [0.023, 0.23, 2.3, 22]}, "b": {"300 K": [0.041, 0.41, 4.2, 42], "600 K": [0.041, 0.41, 4.1, 39], "900 K": [0.039, 0.39, 3.9, 36]}, "c": {"300 K": [0.022, 0.22, 2.1, 21], "600 K": [0.021, 0.21, 2.0, 19], "900 K": [0.019, 0.19, 1.9, 18]}}, "fermi_level_above_the_conduction_band_bottom_eV": {"300 K": [-0.09, -0.03, 0.05, 0.17], "600 K": [-0.26, -0.14, -0.01, 0.16], "900 K": [-0.45, -0.27, -0.09, 0.13]}, "conductivity_mass_in_electron_masses": {"300 K": [0.97, 0.97, 0.96, 0.97], "600 K": [0.98, 0.98, 0.98, 1.0], "900 K": [1.0, 1.0, 1.0, 1.1]}, "seebeck_mass_in_electron_masses": {"300 K": [1.8, 1.9, 2.4, 2.5], "600 K": [2.4, 2.4, 2.5, 2.3], "900 K": [2.3, 2.3, 2.3, 2.1]}, "highest_power_factor_over_relaxation_time_1e10_W_per_m_K2_s": {"300 K": 21, "600 K": 43, "900 K": 62}, "doping_at_that_power_factor_per_cm3": {"300 K": 4e+20, "600 K": 6e+20, "900 K": 8e+20}, "seebeck_coefficient_at_that_power_factor_microvolt_per_K": {"300 K": -134, "600 K": -162, "900 K": -171}, "gap_of_these_bands_eV": 3.34}, "ground_state": {"method": "r²SCAN", "program": "dft", "energy_above_hull_meV_per_atom": 47, "magnetic_order": "none"}, "notes_on_the_results": {"notes": ["The bands have a gap of 3.34 eV, against a gap of 3.40 eV without spin–orbit coupling.", "Within 0.3 eV of their bottom, the conduction bands have minima at Γ (one valley) and at the zone-boundary point k = (0.5, 0, 0.5) (2 valleys, in one spin–orbit branch, 0.09 eV higher). Here k is in the reciprocal axes of the conventional cell. Valleys with a barrier of under 15 meV between them count as one. Where the coupling parts the spins, a valley that is named for a point may lie beside it.", "The remaining notes are on the crystal's structure and ground state.", "The crystal lies 47 meV per atom above another structure of this formula, a measured one (COD 2002311) in space group Pbcn."]}, "run_times": {"this_property": ["r²SCAN+SOC single point with band energies, 3 runs (9 atoms, 75 k-points): from 7 s (bands at 64 k-points) to 10 s (bands at 167 k-points) on 16 vCPUs (AMD EPYC), summing to 24 s.", "BoltzTraP2, band interpolation and Boltzmann transport (9 atoms, 20 bands, 263 irreducible k-points): 18 s on 4 vCPUs (AMD EPYC).", "BoltzTraP2, band interpolation and search for valleys (9 atoms, 20 bands, 263 irreducible k-points): 5 s on 4 vCPUs (AMD EPYC).", "Together these used 7.9 vCPU-minutes."]}}